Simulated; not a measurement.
{"formula": "MgRh2Sb", "space_group": "P4/mmm", "property": "electric field gradients and quadrupole couplings", "method": {"name": "r²SCAN", "program": "dft", "known_error": "In our tests on 74 crystals, 83 quadrupole couplings of various elements lay typically 10% from the measured ones, and within 25% four times in five, though small ones can be far off."}, "notes": ["The gradients are for atoms at rest. Vzz is the tensor's principal value of largest size. A coupling is the size of eQVzz/h, for the isotope's tabulated quadrupole moment Q (Stone, IAEA, INDC(NDS)-0833, 2021).", "Spin–orbit coupling is left out, which can move the gradients at and beside Sb. In our tests it moved some heavy elements' by next to nothing, and Bi's in Bi₂Se₃ by over half."], "caution": "Some of these results are doubtful; see the notes after them.", "structure": {"cell": {"a": 4.222, "c": 3.536}, "sites": [["Mg", "1a", 0, 0, 0], ["Rh", "2e", 0, 0.5, 0.5], ["Sb", "1c", 0.5, 0.5, 0]], "relaxed_in": "r²SCAN", "starting_structure": "a calculated one from the Open Quantum Materials Database"}, "values": {"sites": {"Mg": {"Vzz_1e21_V_per_m2": -1.69, "asymmetry": 0.0, "isotope": "25Mg", "quadrupole_coupling_size_MHz": 8.13, "highest_NQR_line_MHz": 2.44}, "Rh": {"Vzz_1e21_V_per_m2": -6.25, "asymmetry": 0.3}, "Sb": {"Vzz_1e21_V_per_m2": -0.98, "asymmetry": 0.0, "Vzz_axis": "along c", "isotope": "121Sb", "quadrupole_coupling_size_MHz": 12.8, "highest_NQR_line_MHz": 3.85}}}, "ground_state": {"method": "r²SCAN", "program": "dft", "energy_above_hull_meV_per_atom": 55, "magnetic_order": "none"}, "notes_on_the_results": {"notes": ["At Sb, a coarser mesh of k-points changes the gradient by 7%.", "By Löwdin's projections, Sb's p orbital along the axis of Vzz holds 1.11 electrons, and the two across it 1.20 each on average. These counts move charge from anions to cations, so they compare only between sites with like neighbours, and to about 0.03 electron. In our tests an imbalance of under 0.2 electron followed the gradient poorly.", "At Mg and Rh, a coarser mesh of k-points may change the gradient by up to a quarter, or by 0.04 × 10²¹ V/m² where it is small.", "The remaining notes are on the crystal's structure and ground state.", "Another structure of this formula, one from Alexandria in space group I4/mmm, lies 10 meV per atom below the crystal."]}, "run_times": {"this_property": ["r²SCAN single point with electric field gradients (4 atoms, 15,884 k-points): 11 s on 16 vCPUs (Intel Xeon).", "r²SCAN single point with electric field gradients (4 atoms, 6,300 k-points): 32 s on 4 vCPUs (Intel Xeon).", "r²SCAN single point (4 atoms, 3,146 k-points): 20 s on 4 vCPUs (Intel Xeon).", "Together these used 6.4 vCPU-minutes."]}}